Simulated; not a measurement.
{"material": "amorphous ZrO₂", "defect": "Cd in place of Zr", "method": "These results are calculated by density functional theory, in the hybrid HSE06 unless a key names another functional. The film is modelled by 6 periodic cells, with no surface, which were chosen from 12 for a low energy and a wide gap. First the learned potential PET-MAD-S 1.6 quenched them from the melt at about 70 K/ps, with springs to keep hot anions from pairing. r²SCAN then aged each by keeping whichever of over 100 local disturbances lowered it, and r²SCAN+rVV10 relaxed it to zero stress. Plain r²SCAN then relaxed its atoms once more. Each site is a random Zr atom of a cell. The film only relaxes about the defect, and isn't melted or annealed with it, so an impurity that was there during growth may be bonded otherwise. Our plane-wave PAW DFT code relaxed each charge at fixed volume and spin, first in r²SCAN (500 eV) from distorted starts and from the neighbouring charges' structures, and then in HSE06 (450 eV) from the best of those, at Γ. Spin–orbit coupling and zero-point motion are left out. Charged cells have Kumagai and Oba's correction, and vertical levels that of Gake et al., both in our own code, with the film's dielectric constants from perturbation theory in r²SCAN, at Γ in one to three of its cells.", "known_error": "In our tests, mostly on vacancies, H and main-group guests in oxides and nitrides, a site's thermodynamic level in HSE06 moved by 0.05 eV in VASP at the same structures (root mean square), by 0.2 in a cell four times as large, and by 0.2 with 60% more starts, which moved a mean of six sites by 0.1. Most hardly moved, and a few by 1 eV or more. Those starts moved HSE06's vertical levels by 0.4 eV, and formation energies in both HSE06 and r²SCAN by 0.2, apart from two sites in Si₃N₄. Where we compared them, HSE06's gaps of such cells lay from about 1.5 eV under measured ones (SiO₂ and AlN) to about 1 over (Nb₂O₅), so whether a level near an edge is in a real film's gap isn't settled.", "check_against_measurements": "In HSE06, eleven vertical levels in amorphous oxides were 0.9 eV from measured absorption, photoemission and detrapping energies (root mean square), which misses our bar of 0.6, though an absorption also has the attraction that these leave out. The error in a change was 1.2 eV, against 2.1 for predicting none. HSE06's thermodynamic levels in two silicate glasses failed against redox potentials in melts: under 80% of pairs were in order, and changes were worse than predicting none. A melt compensates each charge and these cells don't, and the errors follow the defect's charge, by about 1 eV for each unit.", "definitions": "A level is the Fermi level at which two relaxed charges are equal in energy, whatever barrier lies between them. A vertical level keeps the atoms of its first charge, and has no attraction between electron and hole. Each method's edges are its own highest filled and lowest empty levels of the same cell with nothing added. They can be tail states, and they and the film's own traps can lie on the miscoordinated atoms that a fast quench leaves. U is the level at which a charge gains an electron less that at which it loses one. It is given only at sites where every carrier is on or beside the defect, and the spin on the Cd changes in both steps with no bond between anions made or broken, so its mean needn't be the difference of the mean levels. A carrier counts as spread if under about half of it lies in a sphere of 15 atoms' volume. So small a cell can't hold a shallow, hydrogen-like state. A state with no unpaired electron is spin-restricted. Each method has its own state of each charge, which is the lowest that it found, except that one with a spread carrier has to be 0.7 eV lower to count, and one with a carrier trapped elsewhere 0.5 eV. Charges that weren't tried can be lower, as the film itself can trap further carriers. A bond is any contact within 0.45 Å of the covalent radii's sum that no third atom bridges at over 80°. Formation energies have the Fermi level at the method's own valence edge, and exchange atoms with hcp Cd and ω-Zr. They leave out what the glass itself gained, where undoing the defect shows a gain. If the Cd held all the change, its formal valence would be the charge plus 4. An atom's spin or share is that in its Voronoi cell.", "charges_tried": ["0", "−1", "−2"], "site": "6 of 6", "place_angstrom": [8.58, 4.17, 5.24], "bonds_of_the_Zr_that_was_there_in_r2scan": "O at 2.04, O at 2.05, O at 2.09, O at 2.12, O at 2.12, O at 2.37 Å", "the_host_cells_atoms_by_number_of_bonds_in_r2scan": {"O": {"2": 3, "3": 46, "4": 23}, "Zr": {"5": 1, "6": 15, "7": 19, "8": 1}}, "structure_before_relaxing_made_from_the_r2scan_host": {"lattice_angstrom": [[10.994, 0.081, 0.074], [0.081, 10.905, 0.126], [0.074, 0.126, 11.398]], "positions_angstrom": {"O1": [4.86, 6.27, 2.72], "O2": [1.33, 9.78, 9.16], "O3": [1.56, 4.63, 2.19], "O4": [8.63, 9.08, 5.44], "O5": [1.15, 8.59, 0.86], "O6": [3.17, 3.55, 7.18], "O7": [1.29, 1.63, 1.76], "O8": [3.25, 0.79, 4.55], "O9": [8.78, 1.88, 11.35], "O10": [1.94, 6.89, 8.3], "O11": [4.23, 0.2, 7.14], "O12": [4.74, 4.0, 4.58], "O13": [1.36, 8.25, 5.72], "O14": [10.68, 7.02, 3.38], "O15": [9.12, 9.49, 0.29], "O16": [6.85, 5.17, 5.95], "O17": [9.93, 2.84, 2.06], "O18": [4.96, 5.86, 8.53], "O19": [7.55, 9.6, 9.31], "O20": [2.74, 5.62, 5.71], "O21": [7.05, 10.8, 6.62], "O22": [7.15, 7.21, 10.56], "O23": [6.08, 8.7, 4.34], "O24": [2.41, 1.27, 8.63], "O25": [8.53, 10.79, 3.04], "O26": [8.61, 3.41, 7.22], "O27": [5.68, 0.13, 3.44], "O28": [7.58, 5.42, 1.07], "O29": [0.25, 1.06, 4.26], "O30": [7.29, 3.99, 10.38], "O31": [9.87, 10.48, 9.27], "O32": [3.7, 9.11, 5.3], "O33": [3.99, 8.4, 8.26], "O34": [10.1, 6.32, 1.08], "O35": [4.88, 6.81, 5.82], "O36": [9.74, 4.17, 11.08], "O37": [2.22, 6.03, 0.09], "O38": [5.79, 3.35, 7.77], "O39": [5.4, 1.76, 5.48], "O40": [8.26, 4.4, 3.23], "O41": [3.13, 10.69, 11.05], "O42": [10.56, 3.95, 4.82], "O43": [4.65, 7.76, 10.76], "O44": [3.84, 3.52, 2.21], "O45": [0.65, 4.57, 8.17], "O46": [1.56, 3.14, 10.99], "O47": [7.77, 1.54, 8.84], "O48": [0.28, 0.12, 0.01], "O49": [0.97, 2.34, 6.91], "O50": [8.19, 2.13, 5.07], "O51": [9.76, 0.25, 6.69], "O52": [10.43, 7.45, 10.1], "O53": [6.68, 10.76, 0.66], "O54": [9.17, 5.47, 8.89], "O55": [4.88, 5.27, 11.4], "O56": [10.93, 6.08, 6.26], "O57": [7.51, 7.74, 2.2], "O58": [3.2, 4.48, 9.71], "O59": [2.13, 3.36, 4.54], "O60": [9.99, 8.19, 7.39], "O61": [2.49, 6.91, 3.2], "O62": [8.65, 6.5, 4.8], "O63": [4.62, 2.54, 10.69], "O64": [10.85, 9.64, 4.29], "O65": [10.77, 2.22, 9.39], "O66": [2.59, 9.57, 2.97], "O67": [6.43, 2.47, 2.07], "O68": [5.2, 10.3, 9.78], "O69": [3.85, 0.82, 1.68], "O70": [1.78, 10.8, 6.7], "O71": [5.13, 8.7, 1.71], "O72": [6.96, 8.06, 7.41], "Zr73": [1.81, 3.17, 8.94], "Zr74": [4.86, 4.76, 6.45], "Zr75": [8.81, 6.31, 2.68], "Zr76": [0.59, 2.77, 3.28], "Zr77": [10.78, 2.15, 0.3], "Zr78": [8.27, 11.0, 10.63], "Zr79": [2.06, 10.68, 1.35], "Zr80": [8.59, 9.63, 7.56], "Zr81": [4.85, 0.69, 11.36], "Zr82": [5.99, 8.37, 9.26], "Zr83": [1.09, 4.3, 6.12], "Zr84": [8.92, 3.3, 9.26], "Zr85": [1.01, 6.73, 1.73], "Zr86": [5.31, 10.55, 5.5], "Zr87": [2.97, 1.64, 6.38], "Zr88": [1.74, 10.13, 4.79], "Zr89": [10.83, 6.56, 8.28], "Zr90": [9.38, 0.24, 4.6], "Zr91": [4.16, 8.17, 3.35], "Zr92": [4.9, 2.08, 3.3], "Zr93": [6.91, 7.29, 5.61], "Zr94": [7.09, 1.93, 6.89], "Zr95": [8.93, 6.11, 10.81], "Zr96": [6.99, 9.75, 2.47], "Zr97": [0.28, 0.51, 7.99], "Zr98": [10.95, 9.33, 10.79], "Zr99": [10.35, 7.87, 5.25], "Zr100": [8.01, 3.36, 1.32], "Zr101": [3.33, 10.3, 8.94], "Zr102": [2.94, 4.11, 0.49], "Zr103": [3.01, 7.53, 6.56], "Zr104": [3.26, 4.99, 3.58], "Zr105": [5.44, 4.09, 9.67], "Zr106": [3.37, 6.56, 9.74], "Zr107": [5.81, 6.78, 0.9], "Cd108": [8.58, 4.17, 5.24]}}, "gap_in_hse06_ev": 5.24, "gap_in_r2scan_ev": 4.07, "levels": [{"charges": "0/−1", "above_valence_edge_in_hse06_ev": 2.06, "below_conduction_edge_in_hse06_ev": 3.18, "above_valence_edge_in_r2scan_ev": 1.1, "notes_on_hse06": ["Here the spin changes on the atoms beside the Cd, and hardly on the Cd itself."]}, {"charges": "−1/−2", "above_valence_edge_in_hse06_ev": 1.43, "below_conduction_edge_in_hse06_ev": 3.81, "above_valence_edge_in_r2scan_ev": 0.7, "notes_on_hse06": ["Here the spin changes on the atoms beside the Cd, and hardly on the Cd itself."]}, {"charges": "0/−2", "above_valence_edge_in_hse06_ev": 1.75, "below_conduction_edge_in_hse06_ev": 3.49, "above_valence_edge_in_r2scan_ev": 0.9}], "vertical_levels": [{"from_charge": "−1", "to_charge": "−2", "above_valence_edge_in_hse06_ev": 2.96, "below_conduction_edge_in_hse06_ev": 2.28}, {"from_charge": "−2", "to_charge": "−1", "above_valence_edge_in_hse06_ev": 0.21, "below_conduction_edge_in_hse06_ev": 5.03}], "states_in_hse06": [{"charge": "0", "unpaired_electrons": 0, "carriers": "on or beside the defect", "lowest_of_the_charges_tried_at_fermi_levels": "below 1.75 eV", "formation_energy_in_r2scan_ev": 9.41, "bonds_of_the_added_Cd": "O at 2.17, O at 2.21, O at 2.23, O at 2.26, O at 2.54 Å", "new_bonds_between_anions": ["O39–O50 at 1.45 Å"], "other_minima": [{"uncorrected_energy_over_this_in_hse06_ev": 1.15, "unpaired_electrons": 2}], "unpaired_electrons_tried_in_either_method": [0, 2], "starts": {"HSE06": 3, "r²SCAN": 17}, "largest_force_ev_per_angstrom": 0.014, "relaxed_positions_of_atoms_that_moved_over_0.15_angstrom": {"O4": [8.69, 9.22, 5.46], "O8": [3.7, 1.0, 4.61], "O11": [4.3, 0.46, 7.05], "O12": [4.68, 3.86, 4.65], "O16": [6.73, 5.28, 6.08], "O21": [6.95, 10.75, 6.78], "O26": [8.6, 3.19, 7.35], "O29": [0.35, 0.91, 4.24], "O35": [4.75, 6.81, 5.67], "O39": [6.28, 1.82, 5.09], "O42": [10.59, 3.8, 4.81], "O47": [7.69, 1.49, 9.03], "O50": [7.74, 1.82, 5.09], "O62": [8.51, 6.74, 4.72], "Zr87": [2.84, 1.73, 6.31], "Zr90": [9.43, 0.05, 4.55], "Zr92": [4.96, 2.06, 3.12], "Zr94": [7.09, 1.9, 7.15]}}, {"charge": "−1", "unpaired_electrons": 1, "carriers": "on or beside the defect", "formation_energy_in_r2scan_ev": 10.52, "correction_included_in_hse06_ev": 0.1, "bonds_of_the_added_Cd": "O at 2.17, O at 2.22, O at 2.23, O at 2.25, O at 2.47, O at 2.53 Å", "atoms_with_most_spin": [{"atom": "O50", "spin": 0.86, "from_the_added_atom_angstrom": 2.5, "bonds": "Zr at 2.19, Zr at 2.25, Cd at 2.47 Å"}], "other_minima": [{"uncorrected_energy_over_this_in_hse06_ev": 0.42, "unpaired_electrons": 1}, {"uncorrected_energy_over_this_in_hse06_ev": 0.81, "unpaired_electrons": 1}], "unpaired_electrons_tried_in_either_method": [1], "starts": {"HSE06": 3, "r²SCAN": 9}, "largest_force_ev_per_angstrom": 0.019, "relaxed_positions_of_atoms_that_moved_over_0.15_angstrom": {"O4": [8.73, 9.22, 5.46], "O11": [4.24, 0.35, 7.1], "O16": [6.76, 5.29, 6.08], "O26": [8.6, 3.21, 7.31], "O29": [0.38, 0.95, 4.25], "O35": [4.78, 6.82, 5.7], "O39": [5.72, 1.75, 5.3], "O40": [8.38, 4.47, 3.14], "O47": [7.67, 1.5, 8.95], "O50": [8.27, 1.88, 5.15], "O62": [8.54, 6.75, 4.71], "O64": [10.94, 9.54, 4.22], "Zr90": [9.49, 0.08, 4.57], "Zr100": [8.11, 3.42, 1.42], "Cd108": [8.61, 4.31, 5.36]}}, {"charge": "−2", "unpaired_electrons": 0, "lowest_of_the_charges_tried_at_fermi_levels": "above 1.75 eV", "formation_energy_in_r2scan_ev": 11.22, "correction_included_in_hse06_ev": 0.34, "bonds_of_the_added_Cd": "O at 2.17, O at 2.21, O at 2.23, O at 2.25, O at 2.37 Å", "unpaired_electrons_tried_in_either_method": [0], "starts": {"HSE06": 2, "r²SCAN": 8}, "largest_force_ev_per_angstrom": 0.028, "relaxed_positions_of_atoms_that_moved_over_0.15_angstrom": {"O4": [8.67, 9.25, 5.48], "O16": [6.79, 5.3, 6.03], "O21": [6.95, 10.77, 6.75], "O26": [8.61, 3.28, 7.34], "O40": [8.39, 4.48, 3.11], "O50": [8.22, 1.81, 5.14], "O62": [8.54, 6.79, 4.69]}}]}